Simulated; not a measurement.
{"formula": "LaOs2", "space_group": "P6_3/mmc", "property": "relaxed structure and ground state", "method": {"name": "AM05", "program": "VASP 6.6.1", "in_general": "The crystal is relaxed with density functional theory in VASP, a plane-wave PAW code, using AM05, a GGA functional, with spin. DFT starts from a learned potential's guess (PET-MAD or PET-OMat) where that lies near the starting structure, and from the starting structure too where the guess goes far. A few collinear magnetic orders are tried wherever a moment survives, and the relaxation keeps the starting symmetry unless such an order lowers it. All this is at 0 K, for perfectly ordered crystals, without zero-point energy, spin–orbit coupling, a Hubbard U or long-range dispersion forces. VASP gives the energies, forces and stresses, and our own optimiser moves the atoms and the cell, with the stress corrected for the finite cutoff."}, "structure": {"cell": {"a": 5.304, "c": 9.136}, "sites": [["La", "4f", "1/3", "2/3", 0.0643], ["Os", "2a", 0, 0, 0], ["Os", "6h", 0.831, 0.662, 0.25]], "relaxed_in": "AM05", "starting_structure": "a calculated one from the Materials Project", "before_relaxation": {"space_group": "P6_3/mmc", "cell": {"a": 5.346, "c": 9.327}, "sites": [["La", "4f", "1/3", "2/3", 0.0651], ["Os", "2a", 0, 0, 0], ["Os", "6h", 0.8308, 0.6616, 0.25]]}}, "values": {"volume_Å3_per_atom": 18.55, "density_g_per_cm3": 15.5, "formation_energy_eV_per_atom": 0.015, "band_gap_eV": 0.0, "magnetic_order": "none"}, "notes_on_the_results": {"notes": ["Relaxed LaOs₂: space group P6_3/mmc, 12 atoms in the primitive cell, 18.55 Å³ per atom, 15.50 g/cm³", "Neighbours: La has 12 Os (3 at 3.12, 6 at 3.15 and 3 at 3.24 Å) and 4 La (3 at 3.28 and 1 at 3.39 Å). Os1 has 6 Os at 2.76 Å and 6 La at 3.12 Å [icosahedron]. Os2 has 6 Os (2 at 2.62, 2 at 2.69 and 2 at 2.76 Å) and 6 La (4 at 3.15 and 2 at 3.24 Å) [icosahedron].", "Formation energy: 0.015 eV per atom, from double hcp La (space group P6_3/mmc) and hcp Os (space group P6_3/mmc).", "Magnetism: no moments. No lower state came from starting with parallel or opposed spins.", "Band gap (AM05): none, so it is a metal. The density of states at the Fermi level, averaged over about 0.1 eV, is 1.08 per eV per atom."]}, "run_times": {"this_calculation": ["VASP, AM05 single point, 10 runs (12 atoms): from 49 s (144 k-points, light settings) to 6.0 min (144 k-points, spin-polarised, light settings) on 16 vCPUs, summing to 27 min.", "The learned potential PET-OMat, finite-difference Hessian to precondition DFT's relaxation, 2 runs (12 atoms): 10 to 12 s each on 4 vCPUs (AMD EPYC).", "VASP, AM05 relaxation, 2 runs (12 atoms): 4.4 min (320 k-points, 3 steps) and 6.7 min (144 k-points, 6 steps) on 16 vCPUs.", "VASP, AM05 single point with band energies (12 atoms, 320 k-points, bands at 64 k-points): 5.4 min on 16 vCPUs (AMD EPYC).", "Together these used 12 vCPU-hours."]}}